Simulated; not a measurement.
{"formula": "SrRuF6", "space_group": "C2", "property": "Bader charges", "method": {"name": "r²SCAN, with Bader's analysis of the density", "program": "our DFT code", "known_error": "In our tests on over 100 crystals, our DFT code's and VASP's mean charges of an element differed by 0.01 e in the median, and by about 0.3 e at most, in perchlorates, where our DFT code's match a calculation with all the electrons."}, "notes": ["Sites are numbered by element in the order of the structure's list, and are given only where an element's atoms differ by 0.05 e or more.", "A Bader charge is not an oxidation state: in a salt it's usually smaller, and in an alloy it also counts how the atoms share the space.", "Our own script averages the atoms' charges, and gives any maximum of the density on a bond between two like atoms of a non-metal or metalloid to those atoms.", "The remaining notes are on the crystal's structure and ground state.", "r²SCAN can choose the wrong magnetic order, or give one to a crystal that really has none."], "caution": "The crystal's structure or ground state is in some doubt; see the notes after the results.", "values": {"mean_charges_e": {"Sr": 1.77, "Ru": 2.22, "F": -0.67}, "charges_of_unlike_sites_e": {"F1": -0.7, "F2": -0.7, "F3": -0.66, "F4": -0.62, "F5": -0.66, "F6": -0.65}, "mean_basin_volumes_Å3": {"Sr": 16.9, "Ru": 10.5, "F": 15.5}}, "structure": {"cell": {"a": 11.411, "b": 8.529, "c": 5.687, "beta": 115.77}, "sites": [["Sr", "2a", 0, 0, 0], ["Sr", "2b", 0, 0.3861, 0.5], ["Ru", "4c", 0.2483, 0.2873, 0.2867], ["F", "4c", 0.1223, 0.2454, 0.9233], ["F", "4c", 0.1316, 0.1698, 0.3954], ["F", "4c", 0.1368, 0.8258, 0.3529], ["F", "4c", 0.1416, 0.4585, 0.2753], ["F", "4c", 0.1458, 0.9115, 0.8261], ["F", "4c", 0.1536, 0.6078, 0.7143]], "relaxed_in": "r²SCAN", "starting_structure": "a calculated one from the Alexandria database"}, "ground_state": {"method": "r²SCAN", "program": "our DFT code", "energy_above_hull_meV_per_atom": 0, "magnetic_order": "antiferromagnetic", "kind_of_order_is_decided_in_this_method": false}, "repeats": [{"of": "Bader's analysis", "report": ["The program critic2 divided VASP's r²SCAN density of our DFT code's structure among the atoms by Bader's method.", "Bader charges, in e, as each element's mean: Sr +1.76, Ru +2.21 and F −0.66.", "Where an element's atoms differ, their charges by site are: F1 −0.70, F2 −0.70, F3 −0.65, F4 −0.62, F5 −0.66 and F6 −0.64."]}], "notes_on_the_results": {"notes": ["The basins leave out 3% of the cell, where the density is under 0.001 electrons per bohr³.", "The remaining notes are on the crystal's structure and ground state.", "The crystal's relaxation began in space group P312 with 8 atoms in the primitive cell, and didn't keep that symmetry.", "The magnetic order is undecided, since the lowest states are too close to rank with confidence.", "The gap depends on the order: in r²SCAN and on the same k-points, another state, with a net moment of 2.0 μB per formula unit, has a gap that is 0.06 eV narrower.", "Without a U, the gap in r²SCAN of a compound with moments on an open d shell can be several times too narrow.", "The ground state leaves out spin–orbit coupling, which is strong on Ru, and can change or remove the moments, and with them the order and any gap."]}, "run_times": {"this_property": ["Our DFT code, r²SCAN single point with Bader charges (32 atoms, 96 k-points, spin-polarised): 84 s on 16 vCPUs (AMD EPYC)."]}}